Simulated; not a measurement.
{"formula": "AlAsO4", "space_group": "P2_1", "property": "relaxed structure and formation energy", "method": {"name": "r²SCAN", "program": "dft", "known_error": "On oxides and halides in our tests, it missed measured formation enthalpies by 0.07 eV per atom and volumes by 1% on average. Its competing phases and elements may have used any of our builds. Put on one zero, their energies agreed within 0.13 meV per atom in nine of ten, but about one magnetic run in fifty ended in another state."}, "notes": ["A learned potential took the relaxation's first steps, and DFT finished it. No distortion of lower symmetry was looked for, except any that an order of spins or orbitals brings, so the crystal may be unstable against one.", "The hull is built from a list of measured and predicted phases of these elements, in the same method. Most of those were relaxed by a learned potential and then loosely by DFT, which in a few left the potential's cell as it was.", "A label such as O1 counts that element's sites, in the structure's order.", "The formation energy is relative to fcc Al, black As (not its usual form) and O₂ molecules.", "The gap in r²SCAN is typically 20 to 30% too narrow, by our tests."], "values": {"formation_energy_eV_per_atom": -2.15, "energy_above_hull_meV_per_atom": 24, "cohesive_energy_eV_per_atom": 5.12, "band_gap_eV": 5.04, "gap_is_direct": false, "least_direct_gap_eV": 5.06, "density_g_per_cm3": 2.8, "volume_Å3_per_atom": 16.37, "magnetic_order": "none", "dimensions_of_bonding": 3, "is_polar": true, "nearest_neighbours_Å": {"As–O": 1.66, "Al–O": 1.72}, "neighbours": {"Al": "4 O (1 at 1.72 and 3 at 1.75 Å) [AlO₄ tetrahedron]", "As": "4 O (1 at 1.66 and 3 at 1.67 Å) [AsO₄ tetrahedron]", "O1": "1 As at 1.67 Å and 1 Al at 1.75 Å (As–O–Al 136°)", "O2": "1 As at 1.66 Å and 1 Al at 1.72 Å (As–O–Al 170°)", "O3": "1 As at 1.67 Å and 1 Al at 1.75 Å (As–O–Al 134°)", "O4": "1 As at 1.67 Å and 1 Al at 1.75 Å (As–O–Al 136°)"}, "lowest_mixture_of_other_formulas": [{"formula": "As2O5", "space_group": "P2_12_12_1", "share_of_atoms": 0.583, "formation_energy_eV_per_atom": -1.209, "structure_is_from": "the Materials Project"}, {"formula": "Al2O3", "space_group": "R-3c", "share_of_atoms": 0.417, "formation_energy_eV_per_atom": -3.308, "structure_is_from": "the Materials Project"}], "energy_above_that_mixture_meV_per_atom": -67}, "measured": ["Measured on AlAsO4 (trigonal, P3121): density 3.25 g/cm³ (298 K).", "Measured on AlAsO4 (alarsite, P3121): density 3.32 g/cm³.", "Measured on AlAsO4 (P3121): density 3.25 g/cm³.", "Measured on AlAsO4 (P3121): formation enthalpy -1431.1 kJ/mol (298.15 K).", "Measured on AlAsO4 (P3121): formation enthalpy -1431.1 kJ/mol, or -2.4721 eV/atom (298.15 K).", "Measured on AlAsO4 (P3121): volume 13.68 Å³/atom (diffraction).", "Measured on AlAsO4 (P3121): volume 13.66 Å³/atom (diffraction)."], "structure": {"cell": {"a": 5.067, "b": 8.558, "c": 5.189, "beta": 119.17}, "sites": [["Al", "2a", 0.0582, 0, 0.3286], ["As", "2a", 0.2684, 0.6266, 0.324], ["O", "2a", 0.0611, 0.5058, 0.4074], ["O", "2a", 0.1446, 0.8086, 0.296], ["O", "2a", 0.2399, 0.5693, 0.0031], ["O", "2a", 0.3674, 0.1225, 0.4177]], "relaxed_in": "r²SCAN", "before_relaxation": {"source": "a calculated one from the Alexandria database", "space_group": "P2_1", "cell": {"a": 5.163, "b": 8.731, "c": 5.255, "beta": 119.33}, "sites": [["Al", "2a", 0.0682, 0, 0.3299], ["As", "2a", 0.2589, 0.6262, 0.3233], ["O", "2a", 0.0447, 0.5083, 0.4031], ["O", "2a", 0.1445, 0.8094, 0.297], ["O", "2a", 0.2293, 0.5688, 0.0002], ["O", "2a", 0.3769, 0.1187, 0.4142]]}}, "notes_on_the_results": {"notes": ["Through its 4 O, Al shares corners with 4 As. Through its 4 O, As shares corners with 4 Al.", "The crystal lies 24 meV per atom above another structure of this formula, a measured one (COD 9008401) in space group P3_221. That structure has a formation energy of −2.175 eV per atom and 13.8 Å³ per atom, and is listed with 18 atoms in its primitive cell. On its own mesh of k-points, that structure's gap is 5.0 eV in r²SCAN.", "No moments survive from a start with parallel spins.", "The band gap is indirect, from the zone-boundary point k = (0, 0, 0.5) to Γ. The least direct gap lies at Γ. Here k is in the reciprocal axes of the conventional cell."]}, "run_times": {"relaxation_and_ground_state": ["The learned potential PET-MAD, first guess at the structure, which DFT may not use (12 atoms): 25 s on 4 vCPUs (Intel Xeon).", "r²SCAN single point, 2 runs (12 atoms): 24 s (48 k-points, spin-polarised) and 41 s (180 k-points) on 4 vCPUs (Intel Xeon).", "r²SCAN relaxation (12 atoms, 48 k-points, 4 steps): 24 s on 4 vCPUs (Intel Xeon).", "r²SCAN single point with band energies (12 atoms, 48 k-points, bands at 87 k-points): 20 s on 16 vCPUs (Intel Xeon).", "r²SCAN single point with band energies (12 atoms, 48 k-points, bands at 21 k-points): 21 s on 4 vCPUs (Intel Xeon).", "Together these used 14 vCPU-minutes."]}}